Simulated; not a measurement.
{"series": "Ru in the voids of amorphous equal alloys of Ru", "what_changes": "the other metal", "about": "These values are gathered from the members' own records, and the series may have further members that aren't given here. A pair of members is compared in the methods that have both. The methods disagree on it if two put it in opposite orders, each by more than any stated margin, and it's otherwise too close to tell if one is within that margin. Signs are counted likewise. A percentage is null where the mean size is within the margin. Agreement between methods doesn't show that they're right.", "quantities": [{"quantity": "the mean solution energy of an extra atom that was put into a void, against its element, in eV", "methods_and_checks": ["Plane-wave PAW DFT, on paths that a learned potential proposed, in cells of 100 to 120 atoms that learned potentials quenched. The other methods are single points on them, and PBEsol's and RPBE's are scaled to their own volumes. This missed its check. In 16 scored cases in glasses of metals alone, the main method's mean barrier was on average 48% from the measured activation energy of diffusion (Hahn et al., 1987; Dörner and Mehrer, 1991; Sharma et al., 1994; Faupel et al., 2003; Rigoni et al., 2024), and too low in all, where our mark was 20%. So these single hops' barriers and rates shouldn't be taken for those of long-range diffusion. Changes between guests in one glass were off by a mean of 0.18 eV, or 65% of their measured size, and 8 of the 8 over 0.3 eV had the right sign. Ag's mean barrier in CuZr was 32% over a doubtful measurement that we had set aside beforehand. No solution energy was checked. Sites differ, so in nitrides and carbides a case's mean solution energy has a standard error of about 0.24 eV (34% of its typical size), and its mean barrier one of 0.23 eV (18%). In other hosts those are 0.16 eV (26%) and 0.18 eV (16%)."], "members": [{"member": "amorphous Ru₅₀Ti₅₀", "note": "In 2 of 6 places it took a host atom's site. Its record has doubts on 4 of 6 places.", "r²SCAN": -0.46, "PBEsol": -0.42, "RPBE": -0.38}, {"member": "amorphous Ru₅₀Zr₅₀", "note": "In 1 of 6 places it took a host atom's site.", "r²SCAN": -0.11, "PBEsol": -0.17, "RPBE": -0.14}, {"member": "amorphous Ru₅₀Ta₅₀", "note": "In 3 of 6 places it took a host atom's site.", "r²SCAN": 0.18, "PBEsol": 0.23, "RPBE": 0.17}], "agreement": {"margin": 0.05, "all methods": {"on_each_member's_sign": {"agree": 3, "disagree": 0}, "on_each_pair's_order": {"agree": 3, "disagree": 0}}, "PBEsol against r²SCAN": {"on_each_member's_sign": {"agree": 3, "disagree": 0}, "on_each_pair's_order": {"agree": 3, "disagree": 0}, "mean_difference": 0.01, "mean_absolute_difference_as_percent_of_the_mean_size": 20.0, "mean_absolute_difference_in_changes_between_members_as_percent_of_their_mean_size": 17.2}, "RPBE against r²SCAN": {"on_each_member's_sign": {"agree": 3, "disagree": 0}, "on_each_pair's_order": {"agree": 3, "disagree": 0}, "mean_difference": 0.0133, "mean_absolute_difference_as_percent_of_the_mean_size": 16.0, "mean_absolute_difference_in_changes_between_members_as_percent_of_their_mean_size": 17.2}}}, {"quantity": "the mean barrier of the lowest single hop that was found from where it came to rest, in eV", "methods_and_checks": ["Plane-wave PAW DFT, on paths that a learned potential proposed, in cells of 100 to 120 atoms that learned potentials quenched. The other methods are single points on them, and PBEsol's and RPBE's are scaled to their own volumes. This missed its check. In 16 scored cases in glasses of metals alone, the main method's mean barrier was on average 48% from the measured activation energy of diffusion (Hahn et al., 1987; Dörner and Mehrer, 1991; Sharma et al., 1994; Faupel et al., 2003; Rigoni et al., 2024), and too low in all, where our mark was 20%. So these single hops' barriers and rates shouldn't be taken for those of long-range diffusion. Changes between guests in one glass were off by a mean of 0.18 eV, or 65% of their measured size, and 8 of the 8 over 0.3 eV had the right sign. Ag's mean barrier in CuZr was 32% over a doubtful measurement that we had set aside beforehand. No solution energy was checked. Sites differ, so in nitrides and carbides a case's mean solution energy has a standard error of about 0.24 eV (34% of its typical size), and its mean barrier one of 0.23 eV (18%). In other hosts those are 0.16 eV (26%) and 0.18 eV (16%)."], "members": [{"member": "amorphous Ru₅₀Ti₅₀", "note": "5 of 6 places gave a value. In 2 of 6 places it took a host atom's site. Its record has doubts on 4 of 6 places.", "r²SCAN": 1.19, "PBEsol": 1.21, "RPBE": 1.1}, {"member": "amorphous Ru₅₀Zr₅₀", "note": "In 1 of 6 places it took a host atom's site.", "r²SCAN": 0.99, "PBEsol": 1.02, "RPBE": 0.95}, {"member": "amorphous Ru₅₀Ta₅₀", "note": "In 3 of 6 places it took a host atom's site.", "r²SCAN": 1.27, "PBEsol": 1.26, "RPBE": 1.2}], "agreement": {"margin": 0.05, "all methods": {"on_each_member's_sign": {"agree": 3, "disagree": 0}, "on_each_pair's_order": {"agree": 2, "disagree": 0, "too_close_to_tell": 1}}, "PBEsol against r²SCAN": {"on_each_member's_sign": {"agree": 3, "disagree": 0}, "on_each_pair's_order": {"agree": 2, "disagree": 0, "too_close_to_tell": 1}, "mean_difference": 0.0133, "mean_absolute_difference_as_percent_of_the_mean_size": 1.7, "mean_absolute_difference_in_changes_between_members_as_percent_of_their_mean_size": 14.3}, "RPBE against r²SCAN": {"on_each_member's_sign": {"agree": 3, "disagree": 0}, "on_each_pair's_order": {"agree": 3, "disagree": 0}, "mean_difference": -0.0667, "mean_absolute_difference_as_percent_of_the_mean_size": 5.8, "mean_absolute_difference_in_changes_between_members_as_percent_of_their_mean_size": 17.9}}}, {"quantity": "the mean energy at that hop's top, against the guest's element, in eV", "methods_and_checks": ["Plane-wave PAW DFT, on paths that a learned potential proposed, in cells of 100 to 120 atoms that learned potentials quenched. The other methods are single points on them, and PBEsol's and RPBE's are scaled to their own volumes. This missed its check. In 16 scored cases in glasses of metals alone, the main method's mean barrier was on average 48% from the measured activation energy of diffusion (Hahn et al., 1987; Dörner and Mehrer, 1991; Sharma et al., 1994; Faupel et al., 2003; Rigoni et al., 2024), and too low in all, where our mark was 20%. So these single hops' barriers and rates shouldn't be taken for those of long-range diffusion. Changes between guests in one glass were off by a mean of 0.18 eV, or 65% of their measured size, and 8 of the 8 over 0.3 eV had the right sign. Ag's mean barrier in CuZr was 32% over a doubtful measurement that we had set aside beforehand. No solution energy was checked. Sites differ, so in nitrides and carbides a case's mean solution energy has a standard error of about 0.24 eV (34% of its typical size), and its mean barrier one of 0.23 eV (18%). In other hosts those are 0.16 eV (26%) and 0.18 eV (16%)."], "members": [{"member": "amorphous Ru₅₀Ti₅₀", "note": "5 of 6 places gave a value. In 2 of 6 places it took a host atom's site. Its record has doubts on 4 of 6 places.", "r²SCAN": 0.79, "PBEsol": 0.84, "RPBE": 0.76}, {"member": "amorphous Ru₅₀Zr₅₀", "note": "In 1 of 6 places it took a host atom's site.", "r²SCAN": 0.88, "PBEsol": 0.85, "RPBE": 0.8}, {"member": "amorphous Ru₅₀Ta₅₀", "note": "In 3 of 6 places it took a host atom's site.", "r²SCAN": 1.45, "PBEsol": 1.49, "RPBE": 1.37}], "agreement": {"margin": 0.05, "all methods": {"on_each_member's_sign": {"agree": 3, "disagree": 0}, "on_each_pair's_order": {"agree": 2, "disagree": 0, "too_close_to_tell": 1}}, "PBEsol against r²SCAN": {"on_each_member's_sign": {"agree": 3, "disagree": 0}, "on_each_pair's_order": {"agree": 2, "disagree": 0, "too_close_to_tell": 1}, "mean_difference": 0.02, "mean_absolute_difference_as_percent_of_the_mean_size": 3.8, "mean_absolute_difference_in_changes_between_members_as_percent_of_their_mean_size": 12.1}, "RPBE against r²SCAN": {"on_each_member's_sign": {"agree": 3, "disagree": 0}, "on_each_pair's_order": {"agree": 2, "disagree": 0, "too_close_to_tell": 1}, "mean_difference": -0.0633, "mean_absolute_difference_as_percent_of_the_mean_size": 6.1, "mean_absolute_difference_in_changes_between_members_as_percent_of_their_mean_size": 7.6}}}]}